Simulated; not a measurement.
{"step": "Ru(acac)* → Ru* + acac*", "abbreviations": {"acac": "acetylacetonate, C5H7O2"}, "face": "Ru(0001)", "about": "Part of a network of reactions for the thermal atomic layer deposition of Ru on itself. The slab was cut from the crystal at rev-vdW-DF2's lattice (a = 2.711, c = 4.276 Å), and is 6.4 Å thick, with its lowest 50% of atoms held. In rev-vdW-DF2's tests of this slab with Cl, CO and an adatom, a finer k-mesh than the energies' moved an energy of adsorption by up to 0.01 eV (0.5%), a wider cell (where the site was the same) by 0.01 eV (0.6%), and more held layers by 0.07 eV (3.3%), where the percentages are of those energies' mean size.", "method": "Plane-wave PAW DFT in our DFT code. rev-vdW-DF2 made the structures and vibrations, from starts that learned potentials proposed, and r²SCAN+rVV10, optB88-vdW and RPBE are single points on those structures. optB88-vdW is close kin to rev-vdW-DF2, so their agreement shows little, and RPBE has no dispersion, so it binds large fragments too weakly. A star marks what is adsorbed. Each fragment is alone in its cell on a clean face, where a film that grows is crowded and rough. Energies are electronic, with no zero-point energy unless they say so. The slab is Ru64, with its lowest 32 atoms held, in a cell of 1.02 nm² by 25 Å, with a dipole correction. Its k-mesh is 2×2 shifted for structures and 3×3 shifted for energies, which are extrapolated from a Gaussian smearing of 0.2 eV. Each energy had a search for lower electronic states. rev-vdW-DF2's also tested for a magnet, and the other methods have spin only where it found one. Wavenumbers are with the slab held still, so by the reduced mass the stretch of a bond to one of its atoms is too low, by up to about half where that atom is much the lighter. Reactants and products are each at their lowest found, and apart, from runs that aren't among those timed here. Atoms count as bonded within 1.22 times the sum of their covalent radii plus 0.1 Å, and hollows of different stacking aren't told apart.", "search": "The learned potential PET-MAD began 32 scans, and refined the lowest, which it also tried at 24 other places. DFT tried 3 of the lowest paths, and a lower one may exist. Moves between sites and conformers are taken to be faster than the step. One calculator jumped between all these structures, which is the likely cause of any warning on its trajectory's energy.", "known_errors": ["Against 15 barriers of small molecules on Ru, Rh, Ir and NiAl, derived from measurements (three are those of functionals that match molecular beams, one of them RPBE), the mean absolute error was 0.41 eV (46% of the mean size) in rev-vdW-DF2, 0.50 (55%) in r²SCAN+rVV10, 0.35 (39%) in optB88-vdW and 0.16 (18%) in RPBE. On average rev-vdW-DF2 put the 7 from the gas 0.56 eV (77%) too low, the 5 splittings on the surface 0.29 eV (31%) too low and the 3 recombinations 0.28 eV (22%) too high. In rev-vdW-DF2, 29 differences between them of over 0.2 eV (0.87 on average) were 58% off, and 86% had the right sign. So rev-vdW-DF2 missed our pass mark (0.2 eV and 25%, with differences under 50% off and 85% right in sign). RPBE met it. Trends between faces are barely tested. No measured case had a halogen, a precursor or a large ligand, or was on Mo or a silicide.", "In all 26 whole reactions that were checked against tabulated enthalpies (of metal halides, carbonyls and RuO₄), all four methods put the way from the gaseous precursor to the film too far uphill, by a mean 1.6 to 1.9 eV a molecule (47% to 57% of the mean size). Their spread doesn't show this error, and how it's shared among the steps is unknown.", "A random 162 steps were searched again on PET-MAD alone, about three times as hard and from another seed. In rev-vdW-DF2 its top was over 0.1 eV lower (about 14% of a typical barrier) in 24, and that much higher in 11. Only 10 of the lower ones were converged saddles that lead to the products, and those were at most 0.5 eV lower.", "As a test of the program alone, VASP made r²SCAN+rVV10 single points on the same structures for 1099 steps of smaller fragments without spin. Its barriers differed from our DFT code's by a mean 0.004 eV (0.6% of their mean size), and by at most 0.03."], "outcome": "The top is a saddle that was converged on DFT's forces, with a negative curvature along its mode. DFT relaxations from its two sides gave the structures before and after it. Those could stop at 0.05 eV/Å, so either may be a shelf and no true minimum.", "top_above_the_reactants_eV": {"rev-vdW-DF2": 0.58, "r²SCAN+rVV10": 0.49, "optB88-vdW": 0.67, "RPBE": 1.43, "range": "0.94 eV, 119% of their mean size (0.18 eV without RPBE)"}, "reaction_energy_eV": {"rev-vdW-DF2": -0.22, "r²SCAN+rVV10": -0.29, "optB88-vdW": -0.07, "RPBE": 0.7, "range": "0.99 eV, 309% of their mean size (0.22 eV without RPBE)", "signs": "differ, but only by RPBE's"}, "rates": {"about": "By transition-state theory, at kT/h over the highest in free energy of the top and the two sides, with no tunnelling, diffusion or count of equivalent paths. Where two fragments meet, a constant is per site, and is to be multiplied by both coverages. The adsorbate's atoms vibrate harmonically on a rigid slab, with imaginary modes and those under 50 cm⁻¹ raised to that, which understates the entropy of what is loosely bound.", "°C": [200, 300, 400], "forward": {"rev-vdW-DF2_zero_point_change_to_the_top_eV": -0.08, "rev-vdW-DF2_prefactor_over_the_top_at_300_°C_per_s": "6.4e+11", "log10_rate_constant_per_s": {"rev-vdW-DF2": [6.5, 7.4, 8.1], "r²SCAN+rVV10": [7.4, 8.2, 8.8], "optB88-vdW": [5.5, 6.6, 7.4], "RPBE": [-2.6, -0.1, 1.7], "range": [10.0, 8.3, 7.1], "range_without_RPBE": [1.9, 1.6, 1.4]}}, "backward": {"rev-vdW-DF2_zero_point_change_to_the_top_eV": -0.04, "rev-vdW-DF2_prefactor_over_the_top_at_300_°C_per_s": "6.3e+13", "log10_rate_constant_per_s": {"rev-vdW-DF2": [5.7, 7.1, 8.2], "r²SCAN+rVV10": [5.9, 7.3, 8.3], "optB88-vdW": [6.3, 7.7, 8.7], "RPBE": [6.5, 7.8, 8.7], "range": [0.8, 0.7, 0.5], "range_without_RPBE": [0.6, 0.6, 0.5]}}}, "in_rev-vdW-DF2": {"apart": {"Ru(acac)*": "Ru to 3 Ru; O to 1 Ru", "Ru*": "Ru to 3 Ru", "acac*": "C to 1 Ru (×2); O to 2 Ru (×2); C to 2 Ru"}, "along_the_path": {"before": {"eV_against_the_top_on_the_structures_mesh": -0.48, "parting_Ru1–O7_Å": 1.91, "bonded": "Ru to 4 Ru; C to 1 Ru (×2); O to 1 Ru"}, "top": {"eV_against_the_top_on_the_structures_mesh": 0.0, "parting_Ru1–O7_Å": 2.18, "bonded": "Ru to 4 Ru; C to 1 Ru (×3); O to 1 Ru"}, "after": {"eV_against_the_top_on_the_structures_mesh": -0.3, "parting_Ru1–O7_Å": 3.45, "bonded": "Ru to 3 Ru; O to 1 Ru (×2); C to 1 Ru (×2)"}}, "at_the_top": {"bonds_to_the_slab_Å": {"Ru1–Ru(s)": [2.3, 2.33, 2.59, 3.13], "C6–Ru(s)": [2.27], "C8–Ru(s)": [2.29], "C10–Ru(s)": [2.5], "O15–Ru(s)": [2.05]}, "own_bonds_Å": {"C2–C6": 1.51, "Ru1–O7": 2.18, "C6–O7": 1.32, "C6–C8": 1.49, "C8–C10": 1.43, "C10–C11": 1.51, "C10–O15": 1.32}, "bader_charge_e": -0.68, "bader_charges_e": {"Ru1": 0.18, "C2": 0.01, "C6": 0.6, "O7": -1.08, "C8": -0.14, "C10": 0.63, "C11": 0.01, "O15": -1.05}, "work_function_eV": {"clean": 5.3, "with_it": 4.35}, "d_band_centre_of_the_bonded_atoms_when_clean_eV": -1.46, "largest_move_of_a_slab_atom_Å": 0.2, "wavenumbers_cm-1": "147i 55 71 90 100 128 139 151 211 222 235 242 271 305 345 383 423 464 554 592 772 851 867 944 974 983 986 1115 1164 1274 1291 1339 1345 1387 1393 1394 1414 1420 2877 2887 2939 2955 2983 3026 3042", "structure_Å": "Ru1 0.00 0.00 1.69; C2 -3.87 0.49 2.97; H3 -3.79 0.62 4.06; H4 -3.59 -0.54 2.72; H5 -4.92 0.65 2.68; C6 -2.93 1.48 2.31; O7 -1.64 1.24 2.42; C8 -3.41 2.89 2.24; H9 -4.41 3.03 2.68; C10 -2.55 4.03 2.29; C11 -2.99 5.27 3.04; H12 -2.56 5.22 4.05; H13 -4.08 5.36 3.10; H14 -2.59 6.19 2.57; O15 -1.26 3.96 2.03; Ru(s) -1.15 -1.16 0.02; Ru(s) -2.39 1.27 0.11; Ru(s) 1.75 -1.05 0.09; Ru(s) 0.41 1.50 -0.01; Ru(s) -3.71 3.66 0.11; Ru(s) -0.98 3.69 0.02"}}, "run_times": ["a search for a fragment's poses with the learned potential PET-MAD (79 atoms): 396 s on 16 vCPUs (Intel Xeon).", "a search for a step's saddles with the learned potential PET-MAD (79 atoms): 1,086 s on 16 vCPUs (AMD EPYC).", "rev-vdW-DF2 search for a saddle and its ends in our DFT code, with the learned potential PET-MAD choosing the steps (79 atoms): 928 s on 16 vCPUs (AMD EPYC).", "rev-vdW-DF2 relaxation of a slab in our DFT code (64 atoms): 29 s on 16 vCPUs (AMD EPYC).", "rev-vdW-DF2 single point on a slab in our DFT code, with a search for lower electronic states, 3 runs (64 to 79 atoms): 18 to 319 s each on 16 vCPUs (AMD EPYC).", "r²SCAN+rVV10 single point on a slab in our DFT code, with a search for lower electronic states, 2 runs (64 to 79 atoms): 115 to 143 s each on 16 vCPUs (AMD EPYC).", "optB88-vdW single point on a slab in our DFT code, with a search for lower electronic states, 2 runs (64 to 79 atoms): 35 to 62 s each on 16 vCPUs (AMD EPYC).", "RPBE single point on a slab in our DFT code, with a search for lower electronic states, 2 runs (64 to 79 atoms): 31 to 36 s each on 16 vCPUs (AMD EPYC).", "rev-vdW-DF2 force constants of an adsorbate by finite differences in our DFT code, 3 runs (79 atoms): 388 to 404 s each on 16 vCPUs (AMD EPYC)."]}